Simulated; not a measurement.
{"formula": "PdSnSe4", "space_group": "C2/m", "property": "Seebeck coefficient against doping and temperature", "of": {"carriers": "electrons"}, "method": {"name": "Boltzmann equation at a constant relaxation time, on r²SCAN's bands with spin–orbit coupling and without rVV10", "program": "The DFT code and BoltzTraP2 26.3.1", "known_error": "In our tests on six undoped semimetals at 300 K, it had the wrong sign in four, and missed the measured coefficients by 9 to 177 μV/K. In later tests with the DFT code on ScAs and WSi₂, whose bands overlap by over 1 eV, it had the right signs, and missed their small coefficients by up to 7 μV/K. In our tests on 18 doped crystals with gaps under 1 eV in r²SCAN, it missed 76 measured coefficients by 24 μV/K in the median, and nine in ten by under 100."}, "notes": ["BoltzTraP2 interpolated the bands from 688 k-points that symmetry leaves distinct, and misses further points near the edges by about 3 meV.", "Each mass is that of one parabolic band with as many electrons and the same conductivity or Seebeck coefficient. Those are of the electrons alone, and count the undoped crystal's own among them.", "The values without an axis are for grains of all orientations side by side. In so low a symmetry the axes are the conductivity's principal ones, which are found anew at each doping and temperature.", "While one sign of carrier conducts, the coefficient depends on how the relaxation time changes with energy, and not on its length. The second set of values has scattering in proportion to the density of states, which in doped crystals missed measurements by more, nearly always falling short, and sometimes had the wrong sign.", "Doping only moves the Fermi level in the static crystal's bands, which is crude at 10²¹ per cm³. Phonon drag and polarons are left out, and whether the crystal can be so doped or so heated isn't calculated."], "caution": "Some of these results are doubtful; see the notes after them.", "structure": {"cell": {"a": 11.631, "b": 3.782, "c": 6.48, "beta": 100.63}, "sites": [["Pd", "2a", 0, 0, 0], ["Sn", "2d", 0, 0.5, 0.5], ["Se", "4i", 0.1317, 0, 0.3571], ["Se", "4i", 0.3784, 0, 0.1062]], "relaxed_in": "r²SCAN+rVV10", "starting_structure": "a calculated one from the Open Quantum Materials Database"}, "values": {"net_doping_per_cm3": [1e+18, 1e+19, 1e+20, 1e+21], "seebeck_coefficient_microvolt_per_K": {"300 K": [-64, -297, -190, -77], "600 K": [-24, -73, -245, -132], "900 K": [-16, -31, -155, -166]}, "seebeck_coefficient_with_scattering_by_density_of_states_microvolt_per_K": {"300 K": [192, 41, -120, -16], "600 K": [128, 132, 40, -49], "900 K": [101, 103, 106, -36]}, "seebeck_coefficient_by_axis_microvolt_per_K": {"best conducting": {"300 K": [17, -350, -199, -75], "600 K": [46, 7, -275, -128], "900 K": [42, 32, -228, -161]}, "second": {"300 K": [-254, -255, -175, -67], "600 K": [-163, -210, -202, -120], "900 K": [-111, -128, -79, -152]}, "third": {"300 K": [59, -238, -202, -114], "600 K": [34, -12, -258, -174], "900 K": [7, -8, -150, -206]}}, "conductivity_over_relaxation_time_1e18_per_ohm_m_s": {"300 K": [0.34, 0.61, 5.0, 39], "600 K": [2.3, 2.3, 4.6, 34], "900 K": [5.5, 5.5, 6.3, 30]}, "conductivity_over_relaxation_time_by_axis_1e18_per_ohm_m_s": {"best conducting": {"300 K": [0.55, 0.84, 7.5, 64], "600 K": [3.6, 3.4, 7.0, 55], "900 K": [8.0, 7.9, 8.1, 46]}, "second": {"300 K": [0.33, 0.8, 6.1, 38], "600 K": [2.2, 2.4, 5.3, 33], "900 K": [5.6, 5.7, 7.7, 28]}, "third": {"300 K": [0.15, 0.19, 1.4, 15], "600 K": [1.1, 1.1, 1.7, 15], "900 K": [2.9, 2.8, 3.0, 15]}}, "undoped_seebeck_coefficient_microvolt_per_K": {"300 K": -8, "600 K": -18, "900 K": -14}, "undoped_seebeck_coefficient_with_scattering_by_density_of_states_microvolt_per_K": {"300 K": 192, "600 K": 128, "900 K": 101}, "undoped_seebeck_coefficient_by_axis_microvolt_per_K": {"best conducting": {"300 K": 65, "600 K": 50, "900 K": 43}, "second": {"300 K": -204, "600 K": -157, "900 K": -109}, "third": {"300 K": 100, "600 K": 38, "900 K": 9}}, "undoped_conductivity_over_relaxation_time_1e18_per_ohm_m_s": {"300 K": 0.35, "600 K": 2.3, "900 K": 5.5}, "undoped_conductivity_over_relaxation_time_by_axis_1e18_per_ohm_m_s": {"best conducting": {"300 K": 0.58, "600 K": 3.6, "900 K": 8.1}, "second": {"300 K": 0.31, "600 K": 2.2, "900 K": 5.6}, "third": {"300 K": 0.16, "600 K": 1.1, "900 K": 2.9}}, "undoped_carriers_of_each_sign_per_cm3": {"300 K": 2.5e+18, "600 K": 2e+19, "900 K": 5.7e+19}, "fermi_level_above_the_conduction_band_bottom_eV": {"300 K": [-0.08, -0.04, 0.02, 0.15], "600 K": [-0.12, -0.11, -0.03, 0.12], "900 K": [-0.17, -0.16, -0.1, 0.08]}, "conductivity_mass_in_electron_masses": {"300 K": [0.54, 0.54, 0.56, 0.73], "600 K": [0.67, 0.67, 0.68, 0.82], "900 K": [0.83, 0.83, 0.84, 0.96]}, "seebeck_mass_in_electron_masses": {"300 K": [1.8, 1.8, 1.9, 2.7], "600 K": [2.2, 2.2, 2.3, 2.6], "900 K": [2.4, 2.4, 2.4, 2.5]}, "highest_power_factor_over_relaxation_time_1e10_W_per_m_K2_s": {"300 K": 23, "600 K": 60, "900 K": 81}, "doping_at_that_power_factor_per_cm3": {"300 K": 1e+21, "600 K": 9e+20, "900 K": 1e+21}, "seebeck_coefficient_at_that_power_factor_microvolt_per_K": {"300 K": -77, "600 K": -139, "900 K": -166}, "with_a_coefficient_of_at_least_100_microvolt_per_K": {"highest_power_factor_over_relaxation_time_1e10_W_per_m_K2_s": {"300 K": 21}, "doping_at_that_power_factor_per_cm3": {"300 K": 5e+20}, "seebeck_coefficient_at_that_power_factor_microvolt_per_K": {"300 K": -101}}, "gap_of_these_bands_eV": 0.1}, "ground_state": {"method": "r²SCAN+rVV10", "program": "dft", "energy_above_hull_meV_per_atom": 0, "magnetic_order": "none"}, "notes_on_the_results": {"notes": ["The undoped crystal's own electrons and holes change the coefficient by 10 μV/K or more up to 10¹⁹ per cm³ at 300 K, up to 10²⁰ at 600 K and up to 10²⁰ at 900 K, and the second set's often at heavier doping and lower temperature too. Those values hang on the gap, and on giving electrons and holes the same relaxation time. r²SCAN usually makes a gap too narrow. HSE06 gives these bands a gap of 0.32 eV.", "The bands have a gap of 0.10 eV, against a gap of 0.14 eV without spin–orbit coupling. A narrow gap or an overlap can change much with the method, and these results with it.", "Within 0.3 eV of their bottom, the conduction bands have minima at a point near k = (0.75, 0.25, 0.17) (2 valleys), at a point near k = (0.75, 0.25, 0.17) (2 valleys), at a point near k = (0.44, 0.25, −0.25) (2 valleys, 0.13 eV higher), at the zone-boundary point k = (1, 0, −0.5) (one valley, 0.15 eV higher) and further off at other points. Here k is in the reciprocal axes of the conventional cell. Valleys with a barrier of under 15 meV between them count as one.", "The undoped values hang on the gap, and the coefficient above all on the assumption that electrons and holes have the same relaxation time. At 300, 600 and 900 K the two sets disagree even in its sign, so the bands alone don't settle it.", "The highest power factor is sought among the dopings of 10¹⁷ to 10²¹ per cm³ that give the coefficient the carriers' own sign, and leave the Fermi level within 0.5 eV of the gap. At 300 and 900 K it is still rising at one of those limits. At 300 K its coefficient is under 100 μV/K in size, so the carriers' own conduction of heat would leave a poor thermoelectric.", "The remaining notes are on the crystal's structure and ground state.", "The crystal's relaxation began in space group P-1 with 6 atoms in the primitive cell, and ended within 0.03 Å of the higher symmetry of space group C2/m.", "In r²SCAN+rVV10, a gap as narrow as this crystal's is often half the real one, or less."]}, "run_times": {"this_property": ["r²SCAN single point, 2 runs (6 atoms): 14 s (72 k-points) and 26 s (300 k-points) on 4 vCPUs.", "r²SCAN single point with band energies (6 atoms, 160 k-points, bands at 470 k-points): 14 s on 16 vCPUs (AMD EPYC).", "r²SCAN single point with band energies, 2 runs (6 atoms, 160 k-points): 16 s (bands at 38 k-points) and 18 s (bands at 45 k-points) on 4 vCPUs (AMD EPYC).", "r²SCAN+SOC single point with band energies, 3 runs (6 atoms, 128 k-points): from 25 s (bands at 266 k-points) to 59 s (bands at 310 k-points) on 16 vCPUs (Intel Xeon), summing to 1.9 min.", "BoltzTraP2, band interpolation and Boltzmann transport (6 atoms, 7 bands, 688 irreducible k-points): 13 s on 4 vCPUs (AMD EPYC).", "BoltzTraP2, band interpolation and search for valleys (6 atoms, 7 bands, 688 irreducible k-points): 9 s on 4 vCPUs (AMD EPYC).", "Together these used 41 vCPU-minutes."]}}